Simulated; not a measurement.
{"formula": "Pd6AuBi2", "space_group": "C2/m", "property": "Bader charges", "method": {"name": "r²SCAN, with Bader's analysis of the density", "program": "our DFT code", "known_error": "In our tests on over 100 crystals, our DFT code's and VASP's mean charges of an element differed by 0.01 e in the median, and by about 0.3 e at most, in perchlorates, where our DFT code's match a calculation with all the electrons."}, "notes": ["Sites are numbered by element in the order of the structure's list, and are given only where an element's atoms differ by 0.05 e or more.", "A Bader charge is not an oxidation state: in a salt it's usually smaller, and in an alloy it also counts how the atoms share the space.", "Our own script averages the atoms' charges, and gives any maximum of the density on a bond between two like atoms of a non-metal or metalloid to those atoms.", "Electrons between the atoms, as in an electride, count as an atom's unless the density has a maximum there.", "The values leave out spin–orbit coupling."], "values": {"mean_charges_e": {"Pd": -0.17, "Au": -0.3, "Bi": 0.67}, "charges_of_unlike_sites_e": {"Pd1": -0.18, "Pd2": -0.14, "Pd3": -0.2}, "mean_basin_volumes_Å3": {"Pd": 16.6, "Au": 19.1, "Bi": 19.1}}, "structure": {"cell": {"a": 8.815, "b": 4.277, "c": 8.56, "beta": 103}, "sites": [["Pd", "4i", 0.0084, 0, 0.3358], ["Pd", "4i", 0.3398, 0, 0.103], ["Pd", "4i", 0.3421, 0, 0.4428], ["Au", "2a", 0, 0, 0], ["Bi", "4i", 0.3153, 0, 0.7568]], "relaxed_in": "r²SCAN", "starting_structure": "a calculated one from the Alexandria database"}, "ground_state": {"method": "r²SCAN", "program": "our DFT code", "energy_above_hull_meV_per_atom": 22, "magnetic_order": "none"}, "run_times": {"this_property": ["Our DFT code, r²SCAN single point with Bader charges (9 atoms, 576 k-points): 18 s on 16 vCPUs (AMD EPYC)."]}}